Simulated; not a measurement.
{"formula": "BaPd2Zn2", "space_group": "I4/mmm", "property": "optical response and colour of a metal", "method": {"name": "r²SCAN", "program": "dft", "known_error": "In our tests on 21 metals, its reflectance near 633 nm missed the measured one by 4 percentage points in the median, but by 19 to 28 in copper, TiN and AuAl₂, and in an earlier test by 38 in VN."}, "notes": ["The spectrum is that of independent particles, without local fields or spin–orbit coupling. The free electrons' damping isn't calculated, but taken as 0.1 eV. The transitions between bands are smeared by 0.1 eV, and their lifetimes, which would smooth peaks and dips, are left out.", "A reflectance is a flat surface's at normal incidence, and the colour is that of its mirror reflection in daylight. They and ε are means over polarisations. The film is free-standing and has that mean ε, and the sunlight is AM1.5G. The sphere is far smaller than the wavelength, and a value for a range is a mean over photon energy. The dip is the lowest clear local minimum from 390 to 750 nm, and its place is only rough.", "The lowest plasmon is taken as the first energy at which ε₁ rises through zero with an ε₂ under 2, or under 5 if that zero is sharp. The strongest peak of energy loss can lie far higher. Over 8 eV ε₁ often grazes zero, so the plasmon can be many eV wide, and another zero could have counted. Its energy hasn't been tested against measurement."], "caution": "The crystal's structure or ground state is in some doubt; see the notes after the results.", "values": {"unscreened_plasma_energy_of_free_electrons_eV": 4.1, "least_unscreened_plasma_energy_over_polarisations_eV": 3.12, "polarisation_of_plasmon_and_onset": "across c", "lowest_plasmon_eV": 20.63, "interband_onset_eV": null, "reflectance_percent": {"450 nm": 44, "550 nm": 59, "633 nm": 61, "650 nm": 61}, "permittivity_at_633_nm": {"ε1": -4.6, "ε2": 13}, "dip_in_reflectance": {"wavelength_nm": 430, "reflectance_percent": 41}, "interband_ε2": {"0.5 eV": 55, "0.75 eV": 64, "1 eV": 45, "1.25 eV": 22, "1.5 eV": 14, "2 eV": 12, "3 eV": 7.8, "5 eV": 4.7}, "plasmonic_quality_−ε1/ε2_at_633_nm": 0.37, "colour_CIELAB": {"L*": 81, "a*": -3, "b*": 12, "C*": 13}, "sunlight_absorbed_by_an_opaque_piece_percent": 36, "daylight_through_a_10_nm_film_percent": 35, "width_of_hyperbolic_range_eV": 0.0, "absorption_of_a_small_sphere_in_water_um2_per_um3": {"400 to 700 nm": 27, "700 to 1350 nm": 5.7}, "mean_interband_ε2_from_800_to_2500_nm": 40}, "structure": {"cell": {"a": 4.505, "c": 10.295}, "sites": [["Ba", "2a", 0, 0, 0], ["Pd", "4d", 0, 0.5, 0.25], ["Zn", "4e", 0, 0, 0.368]], "relaxed_in": "r²SCAN", "starting_structure": "a calculated one from the Alexandria database"}, "ground_state": {"method": "r²SCAN", "program": "dft", "energy_above_hull_meV_per_atom": 49, "magnetic_order": "none"}, "notes_on_the_results": {"notes": ["The free electrons' plasma energy is 4.10 eV (4.5 across c and 3.1 along c). The plasmon is given for light polarised across c, where the crystal conducts best. That polarisation's ε₁ first rises through zero at 5.72 eV, but with an ε₂ of 2.3 that is too damped to count as a plasmon. With such a loss a zero counts only if its width is under a fifth of its energy, and this one's width is 2.18 eV. The lowest zero that is sharp, or has little loss, is the plasmon at 20.63 eV.", "For light polarised across c, the ε₂ of the transitions between bands is already over 1 at 0.3 eV, the lowest energy that is looked at, so no onset is given. A clear window, in which it stays under 1 just above the plasmon, is looked for only where the plasmon lies under 5 eV.", "At 633 nm, by axis, ε is −2.2 + 16i across c and −9.4 + 5.2i along c. Depending on the polarisation, it reflects 53% across c and 76% along c, a contrast of 22 points by the unrounded values.", "Between 0.5 and 5 eV, a small sphere of it in water absorbs with its most prominent peak at 2.56 eV, where its cross-section for each volume is 38 μm² per μm³ and ε is −1.9 + 3.4i for the polarisation that absorbs most. By 5 eV that cross-section has risen further, to 98. The sphere's plasmon needs ε₁ near −3.5 and a small ε₂.", "From 2.76 eV to 4.61 eV, ε₁ is negative for one polarisation and positive for another, and that is the widest of several such stretches. But to count as hyperbolic it has to be larger in size than ε₂ in both, and no such range is 0.05 eV wide. Within that stretch it comes nearest at 3.16 eV, where ε is −5.2 + 8.1i across c and 3.3 + 5.2i along c.", "The remaining notes are on the crystal's structure and ground state.", "Another structure of this formula, one from Alexandria in space group Fddd, lies 14 meV per atom below the crystal."]}, "run_times": {"this_property": ["r²SCAN single point with independent-particle optics (5 atoms, 600 k-points, 83 bands, k·p interpolation between the k-points): 65 s on 4 vCPUs (Intel Xeon)."]}}